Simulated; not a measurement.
{"formula": "TlUSe2F", "space_group": "P2_1/m", "property": "magnetic ground state among collinear orders", "method": {"name": "r²SCAN+rVV10", "program": "dft", "known_error": "On compounds of Ce, Yb and the actinides in our tests, it told rightly whether a magnet has a net moment or is an antiferromagnet in 29 of 41, and gave moments to 30 of 43 that have no magnetic order. Its competing phases and elements may have used any of our builds. Put on one zero, their energies agreed within 0.13 meV per atom in nine of ten, but about one magnetic run in fifty ended in another state."}, "notes": ["The moments are spins alone, and a site's is that within a sphere whose radius is about 0.4 of its atom's shortest bond.", "A label such as Se1 counts that element's sites, in the structure's order.", "A partly filled 5f shell has several states in r²SCAN, and a calculation can end in one that is up to 0.1 eV per atom above the lowest, with another gap and another ranking of the magnetic orders.", "The moments on uranium are the spins alone, without the orbital moment, which opposes the spin and is usually as large or larger. The real moments on uranium, and their order, may be quite different, or they may vanish.", "r²SCAN puts the filled 5f levels of uranium too high and the empty ones too low, so the real gap may be much wider than r²SCAN's. The ground state leaves out spin–orbit coupling, which may narrow or close its gap."], "caution": "Some of these results are doubtful; see the notes after them.", "structure": {"cell": {"a": 7.78, "b": 4.217, "c": 8.934, "beta": 106.34}, "sites": [["Tl", "2e", 0.2663, 0.25, 0.1854], ["U", "2e", 0.1883, 0.25, 0.6816], ["Se", "2e", 0.8066, 0.25, 0.5416], ["Se", "2e", 0.837, 0.25, 0.1166], ["F", "2e", 0.4661, 0.25, 0.7551]], "relaxed_in": "r²SCAN+rVV10", "starting_structure": "a calculated one from the Alexandria database"}, "values": {"magnetic_order": "ferromagnetic", "kind_of_order_is_decided_in_this_method": false, "net_moment_μB_per_formula_unit": 2.0, "magnetisation_T": 0.17, "site_moments_μB": {"U": 1.6, "Se1": -0.07, "Se2": -0.05}, "list_of_orders": [{"order": "parallel spins", "energy_meV_per_magnetic_atom": 0}, {"order": "spins opposed in none of the U–U pairs at 4.22 Å, none at 4.27 Å, all at 6.69 Å and none at 6.88 Å", "energy_meV_per_magnetic_atom": 0.2}, {"order": "spins opposed in none of the U–U pairs at 4.22 Å, none at 4.27 Å, all at 6.69 Å and all at 6.88 Å", "energy_meV_per_magnetic_atom": 0.2}, {"order": "spins opposed in none of the U–U pairs at 4.22 Å, none at 4.27 Å, none at 6.69 Å and all at 6.88 Å", "energy_meV_per_magnetic_atom": 0.3}, {"order": "spins opposed in all of the U–U pairs at 4.22 Å, half at 4.27 Å, half at 6.69 Å and half at 6.88 Å", "energy_meV_per_magnetic_atom": 17.9}]}, "ground_state": {"method": "r²SCAN+rVV10", "program": "dft", "energy_above_hull_meV_per_atom": null}, "notes_on_the_results": {"notes": ["By their coarse meshes of k-points, the list's energies can be several meV off.", "The magnetic order is undecided, since the lowest states are too close to rank with confidence. One of them has opposed spins and no net moment, and the values are for another.", "This is the lowest state found from 11 collinear starts. The list's distances and energies, per U, are from rougher runs with fewer k-points, on the structure relaxed from parallel spins. With the full k-points, and relaxed only where that promised a gain, the best other state lies 0.2 meV per U higher. The list leaves out further states, from +5.2 up.", "An order of the f orbitals shifts atoms by up to 0.02 Å, which is averaged out in the structure that is given.", "The f electrons can settle in several states here, and a plain start needn't reach the lowest. So after a first relaxation and search of the magnetic orders, the DFT code searched for it, on coarse settings and with no symmetry imposed. The r²SCAN+rVV10 structure and order were then found again, starting from that search's orbitals, which may have less symmetry than the structure that is given. A lower state may still exist, as in a larger cell. The starts and orders that this record tells of are the second search's. Each search of the orbitals was also tried with a negligible U, of 10⁻⁶ eV, which can change where it ends. The crystal isn't compared with competing phases, since their orbitals weren't searched in that way. The ground state wasn't run with spin–orbit coupling, since such a run can't be started from chosen orbitals here."]}}